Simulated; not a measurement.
{"formula": "Ba3Zr2S7", "space_group": "P4_2/mnm", "property": "relaxed structure and ground state", "method": {"name": "LDA", "program": "dft", "in_general": "The crystal is relaxed with density functional theory in a plane-wave PAW code, using LDA, the local density approximation, with spin. DFT starts from a learned potential's guess (PET-MAD or PET-OMat) where that lies near the starting structure, and from the starting structure too where the guess goes far. A few collinear magnetic orders are tried wherever a moment survives, and the relaxation keeps the starting symmetry unless such an order lowers it. All this is at 0 K, for perfectly ordered crystals, without zero-point energy, spin–orbit coupling, a Hubbard U or long-range dispersion forces.", "caveats": ["Its PAW files were made for PBE, and in tests two programs' LDA formation energies typically differed by 0.01 eV per atom, and by 0.02 in oxides."]}, "structure": {"cell": {"a": 6.996, "c": 24.79}, "sites": [["Ba", "4f", 0.2455, 0.2455, 0], ["Ba", "8j", 0.2648, 0.2648, 0.1806], ["Zr", "8j", 0.2508, 0.2508, 0.4], ["S", "4e", 0, 0, 0.1131], ["S", "4e", 0, 0, 0.4192], ["S", "4g", 0.2023, 0.7977, 0], ["S", "8h", 0, 0.5, 0.0952], ["S", "8j", 0.2119, 0.2119, 0.3009]], "relaxed_in": "LDA", "starting_structure": "a measured one from the Crystallography Open Database", "before_relaxation": {"space_group": "P4_2/mnm", "cell": {"a": 7.057, "c": 25.371}, "sites": [["Ba", "4f", 0.2462, 0.2462, 0], ["Ba", "8j", 0.2605, 0.2605, 0.1815], ["Zr", "8j", 0.2503, 0.2503, 0.4002], ["S", "4e", 0, 0, 0.1089], ["S", "4e", 0, 0, 0.4159], ["S", "4g", 0.2141, 0.7859, 0], ["S", "8h", 0, 0.5, 0.0955], ["S", "8j", 0.2218, 0.2218, 0.302]]}}, "values": {"volume_Å3_per_atom": 25.27, "density_g_per_cm3": 4.48, "formation_energy_eV_per_atom": -1.989, "band_gap_eV": 0.64, "least_direct_gap_eV": 0.73, "magnetic_order": "none"}, "measured": ["Measured at 153 K: a = 7.057 Å and c = 25.371 Å (Hung et al., Acta Crystallographica C, 1997; COD 2006288). The relaxed volume is 4.0% smaller. In the measured cell, the relaxed fractional coordinates put every atom within 0.12 Å of its measured place."], "notes_on_the_results": {"notes": ["Relaxed Ba₃Zr₂S₇: space group P4_2/mnm, 48 atoms in the primitive cell, 25.27 Å³ per atom, 4.48 g/cm³", "Neighbours: Ba1 has 12 S at 3.15 to 3.87 Å [distorted BaS₁₂ cuboctahedron]. Ba2 has 9 S (7 at 3.03 to 3.40 and 2 at 3.90 Å). Zr has 6 S at 2.48 to 2.53 Å [ZrS₆ octahedron]. S1 and S3 have 2 Zr at 2.49 to 2.52 Å (159 to 165° apart) and 4 Ba (2 at 3.11 to 3.15 and 2 at 3.71 to 3.87 Å). S2 and S4 have 2 Zr at 2.48 to 2.53 Å (158 to 174° apart) and 4 Ba at 3.22 to 3.42 Å. S5 has 1 Zr at 2.48 Å and 5 Ba (1 at 3.03, 2 at 3.17 and 2 at 3.90 Å). The shortest Ba–Zr distance is 3.94 Å.", "Formation energy: −1.989 eV per atom, from bcc Ba (space group Im-3m), ω-Zr (space group P6/mmm; LDA puts this form 15 meV per atom lower than hcp Zr) and orthorhombic S₈ (space group Fddd).", "Magnetism: no moments survive from a start with parallel spins.", "Band gap (LDA): 0.64 eV, indirect, from M to Γ. The least direct gap is 0.73 eV, at Γ."]}, "run_times": {"this_calculation": ["The learned potential PET-MAD, first guess at the structure, which DFT may not use (48 atoms): 22 s on 4 vCPUs (AMD EPYC).", "LDA single point, 2 runs (48 atoms): 31 s (16 k-points, spin-polarised) and 35 s (64 k-points) on 16 vCPUs (Intel Xeon).", "LDA single point (48 atoms, 32 k-points): 27 s on 4 vCPUs (AMD EPYC).", "LDA relaxation (48 atoms, 16 k-points, 6 steps): 50 s on 16 vCPUs (Intel Xeon).", "LDA single point with band energies, 2 runs (48 atoms, 32 k-points): 23 s (bands at 6 k-points) and 53 s (bands at 24 k-points) on 16 vCPUs (Intel Xeon).", "Together these used 54 vCPU-minutes."]}}